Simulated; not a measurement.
{"material": "A free film of monoclinic (P2₁/c) Hf0.5Zr0.5O2 with (010) faces, 6 layers of cations thick, in a 2×1 cell, at its crystal's own lattice, bare", "series": ["A free film of monoclinic (P2₁/c) Hf0.5Zr0.5O2 with (010) faces, 6 layers of cations thick, at its crystal's own lattice, bare. What changes is the cell, in which a larger one allows more reconstructions.", "A free film of a compound in the phase monoclinic (P2₁/c) with (010) faces, 6 layers of cations thick, in a 2×1 cell, at its crystal's own lattice, bare. What changes is the compound."], "method": "Plane-wave PAW DFT in VASP 6.6.1, with static nuclei and a 600 eV cutoff, on a neutral periodic film of Zr12Hf12O48 with 14 Å of vacuum and a dipole correction. It was cut from the crystal's r²SCAN+rVV10 structure (indexed on a cell of 5.107, 5.209 and 5.268 Å at 90.0°, 99.2° and 90.0°), with a face of 10.215 × 5.268 Å at 80.8°. Hf and Zr fill alternate planes, which cross the film. Energies are on a 1×2 k-mesh that is shifted off Γ. Levels are on a 1×2 one with Γ, which can miss a band's edge, and so are HSE06's energies, as differences from r²SCAN+rVV10's. One-shot HSE06 is HSE06's energy and levels on r²SCAN+rVV10's orbitals, without self-consistency. There is no vibrational energy, substrate or electrode. The learned potential PET-MAD, with an electrostatic term of ours, relaxed 767 arrangements of a face on 1 cut between the layers of cations, with the inside held, and then 24 whole films. With its steps, r²SCAN+rVV10 relaxed 1 structure. No larger cell was searched, and no other phase unless the film fell into it. Every atom was free, with no symmetry. The other functionals' values are single points on that structure and on its crystal's. By our own marks, a film keeps its phase if at most a twentieth of its middle layers' bonds break, as few are new, and as vectors they lie within 0.42 Å of the crystal's on average. A bond that moves by over 1.2 Å counts as broken.", "known_errors": ["r²SCAN+rVV10's bare surface energies, as means over Wulff shapes, against 17 measured on oxides, nearly all by calorimetry on powders: 28% off on average (our mark is 25%), and 7 are too large in size; the changes between them are 79% off (mark 50%), and 37 of 49 go the right way. This missed our marks. The measurements disagree too: monoclinic ZrO2 has 3.45 J/m² by its heat of solution (Radha et al., 2009), and 1.93 by that of adsorbing water (Drazin and Castro, 2015).", "r²SCAN+rVV10's shifts of the outer atoms, against 18 from diffraction on TiO2, Al2O3, MgO and ZnO: 64% off on average (our mark is 40%), and 12 are too large in size; 16 of 18 have the right sign. This missed our marks.", "The crystals' ionisation energies in HSE06, one-shot or self-consistent, against 9 from photoemission on oxides and GaN: 7% off on average (our mark is 10%), and 3 are too large in size; the changes between them are 71% off (mark 50%), and 24 of 27 go the right way. This missed our marks.", "A search with twice the effort, from another seed, found a lower form, by over 0.02 J/m², in 0 of 40 bare films that keep their phase. The largest gain was 0.00 J/m², or 0% of their mean surface energy.", "The records give the forms so found, but a film with no such start may have missed as much.", "In PBEsol, Quantum ESPRESSO's energies for each area differ from VASP's by 1.1% on average, in 82 of our bare films.", "On average over the 306 of our bare Hf0.5Zr0.5O2 films that had both, one-shot HSE06 differs from self-consistent HSE06 by 0.2% in the energy for each area, +0.05 eV (+0.6%) in the ionisation energy and +0.13 eV (+2.4%) in the gap."], "thickness_at_the_crystal's_density_nm": 1.56, "r²SCAN+rVV10_phase": "Of the 84 bonds that its middle has as cut, it has broken 4, and it has made 0 new. As vectors they lie 0.29 Å from the crystal's. The coordination there is 6.5. So it keeps its phase.", "energies": {"about": "The film's energy over that of its crystal, for the area of its two faces, so it's their mean.", "surface_energy_J_per_m2": {"r²SCAN+rVV10": 1.688, "r²SCAN": 1.464, "PBEsol": 1.396, "LDA": 1.648, "one-shot HSE06": 1.356, "HSE06": 1.355, "spread_as_percent_of_the_main_value": 20}, "the_compound's_usual_phase": "monoclinic (P2₁/c)", "the_film's_energy_over_that_phase's_crystal_meV_per_cation": {"r²SCAN+rVV10": 466.3, "r²SCAN": 404.6, "PBEsol": 385.7, "LDA": 455.4, "one-shot HSE06": 374.5, "HSE06": 374.4}}, "r²SCAN+rVV10_stress": {"about": "The film's stress beyond its crystal's, as the mean of its two faces. It's positive where a face would shrink, and x is along the cell's first axis.", "surface_stress_N_per_m": {"xx": 0.86, "yy": 4.86, "xy": 0.38}}, "levels_eV": {"the_top's_vacuum_over_the_bottom's": {"r²SCAN+rVV10": -0.02, "r²SCAN": -0.02, "PBEsol": -0.02, "LDA": -0.02, "HSE06": -0.02}, "about_the_edges": "Against the vacuum beside each face. The film's own edges are its last filled and first empty levels, wherever in the film they lie. The crystal's edges are those of the bulk, placed by the mean potential at the middle layers' cations, so they leave out surface states and confinement.", "the_film's_own_edges": {"r²SCAN+rVV10": {"top": {"ionisation_energy": 8.24, "electron_affinity": 4.13}, "bottom": {"ionisation_energy": 8.26, "electron_affinity": 4.15}, "gap": 4.11}, "one-shot HSE06": {"top": {"ionisation_energy": 8.99, "electron_affinity": 3.66}, "bottom": {"ionisation_energy": 9.01, "electron_affinity": 3.68}, "gap": 5.33}, "HSE06": {"top": {"ionisation_energy": 9.0, "electron_affinity": 3.76}, "bottom": {"ionisation_energy": 9.03, "electron_affinity": 3.79}, "gap": 5.24}}, "the_crystal's_edges": {"r²SCAN+rVV10": {"top": {"ionisation_energy": 8.16, "electron_affinity": 3.89}, "bottom": {"ionisation_energy": 8.18, "electron_affinity": 3.91}, "gap": 4.27}, "one-shot HSE06": {"top": {"ionisation_energy": 8.89, "electron_affinity": 3.44}, "bottom": {"ionisation_energy": 8.91, "electron_affinity": 3.46}, "gap": 5.45}, "HSE06": {"top": {"ionisation_energy": 8.9, "electron_affinity": 3.55}, "bottom": {"ionisation_energy": 8.92, "electron_affinity": 3.57}, "gap": 5.35}}}, "r²SCAN+rVV10_structure": {"about": "Coordinations are Hoppe's effective ones, with their weighted bond lengths. An anion's charge is Bader's, with its hydrogens'. A face's anions are those down to 1.2 Å under its outer layer of cations.", "space_group_within_0.05_A": "P1", "its_cut_leaves_two_like_faces": true, "the_crystal": {"coordination": 6.7, "bond_A": 2.134, "bader_charge_e": 2.66, "anions": ["8 O on 3 cations at 2.09 Å, -1.31 e", "8 O on 4 cations at 2.20 Å, -1.36 e"]}, "layers_of_cations_from_the_top": {"coordination": [5.3, 6.5, 6.5, 6.6, 6.5, 5.2], "bond_A": [2.086, 2.137, 2.126, 2.128, 2.136, 2.082], "bader_charge_e": [2.62, 2.65, 2.66, 2.66, 2.65, 2.62]}, "spacings_between_them_A": [2.397, 2.655, 2.586, 2.657, 2.395], "their_changes_from_the_crystal's_percent": [-8.0, 1.9, -0.7, 2.0, -8.0], "each_face's_anions_and_any_foreign_ones_inside": {"top": ["4 O on 2 cations at 1.98 Å, -1.24 e", "4 O on 4 cations at 2.23 Å, -1.37 e"], "bottom": ["4 O on 2 cations at 1.98 Å, -1.24 e", "4 O on 4 cations at 2.23 Å, -1.37 e"]}, "cell_A": [[10.215, 0.0, 0.0], [0.842, 5.201, 0.0], [0.0, 0.0, 28.8]], "fractional_positions": {"O": "0.2455 0.4989 0.7569; 0.7455 0.4989 0.7569; 0.5002 0.9932 0.7566; 0.0002 0.9932 0.7566; 0.4972 0.5010 0.6930; 0.9972 0.5010 0.6930; 0.2490 0.9903 0.6919; 0.7490 0.9903 0.6919; 0.2518 0.4923 0.6668; 0.7518 0.4923 0.6668; 0.4963 0.0100 0.6650; 0.9963 0.0100 0.6650; 0.0460 0.6093 0.6048; 0.5460 0.6093 0.6048; 0.2677 0.0164 0.5975; 0.7677 0.0164 0.5975; 0.3016 0.5355 0.5805; 0.8016 0.5355 0.5805; 0.5304 0.1395 0.5772; 0.0304 0.1395 0.5772; 0.4666 0.8424 0.5152; 0.9666 0.8424 0.5152; 0.2206 0.0266 0.5031; 0.7206 0.0266 0.5031; 0.7202 0.5315 0.4972; 0.2202 0.5315 0.4972; 0.9644 0.3461 0.4840; 0.4644 0.3461 0.4840; 0.0271 0.6389 0.4214; 0.5271 0.6389 0.4214; 0.8057 0.0406 0.4209; 0.3057 0.0406 0.4209; 0.7668 0.5244 0.4024; 0.2668 0.5244 0.4024; 0.0506 0.1028 0.3941; 0.5506 0.1028 0.3941; 0.9958 0.5098 0.3345; 0.4958 0.5099 0.3345; 0.7556 0.9824 0.3338; 0.2556 0.9824 0.3338; 0.7475 0.4928 0.3081; 0.2475 0.4928 0.3081; 0.0003 0.9897 0.3066; 0.5003 0.9897 0.3066; 0.7500 0.9918 0.2432; 0.2500 0.9918 0.2432; 0.9971 0.4888 0.2431; 0.4971 0.4888 0.2431", "Zr": "0.3724 0.2446 0.7214; 0.8724 0.2446 0.7214; 0.1200 0.2543 0.6362; 0.6200 0.2543 0.6362; 0.3623 0.2252 0.5374; 0.8623 0.2252 0.5374; 0.1400 0.2959 0.4475; 0.6400 0.2959 0.4475; 0.8739 0.2326 0.3629; 0.3739 0.2326 0.3629; 0.1245 0.2423 0.2787; 0.6245 0.2423 0.2787", "Hf": "0.6236 0.7468 0.7191; 0.1236 0.7468 0.7191; 0.3725 0.7345 0.6379; 0.8725 0.7345 0.6379; 0.6404 0.7940 0.5523; 0.1404 0.7940 0.5523; 0.8625 0.7249 0.4626; 0.3625 0.7249 0.4626; 0.1200 0.7499 0.3626; 0.6200 0.7499 0.3626; 0.8737 0.7395 0.2806; 0.3737 0.7395 0.2806"}}, "run_times": ["a crystal's r²SCAN+rVV10 relaxation in VASP, with steps from PET-MAD, 5 runs (12 to 24 atoms): 246 to 776 s each on 16 vCPUs (AMD EPYC, Intel Xeon).", "a search of the faces with the learned potential PET-MAD, 4 runs (36 to 72 atoms): 128 to 640 s each on 16 vCPUs (AMD EPYC, Intel Xeon).", "a film's r²SCAN+rVV10 relaxation in VASP, with steps from PET-MAD, 2 runs (36 to 72 atoms): 516 to 1,003 s each on 16 vCPUs (AMD EPYC).", "relaxations with the learned potential PET-MAD, 2 runs (36 atoms): 21 to 29 s each on 8 vCPUs (AMD EPYC, Intel Xeon).", "a film's single points in VASP, in r²SCAN+rVV10, r²SCAN, PBEsol and the LDA, with Bader's charges by critic2 (72 atoms): 1,928 s on 16 vCPUs (AMD EPYC).", "a film's one-shot HSE06 single point in VASP, after one in r²SCAN+rVV10 (72 atoms): 1,381 s on 16 vCPUs (AMD EPYC).", "a film's HSE06 single point in VASP, after one in r²SCAN+rVV10 (72 atoms): 7,267 s on 32 vCPUs (AMD EPYC).", "a crystal's single points in VASP, in r²SCAN+rVV10, r²SCAN, PBEsol and the LDA, with Bader's charges by critic2 (24 atoms): 395 s on 8 vCPUs (AMD EPYC).", "a crystal's one-shot HSE06 single point in VASP, after one in r²SCAN+rVV10 (24 atoms): 177 s on 16 vCPUs (AMD EPYC).", "a crystal's HSE06 single point in VASP, after one in r²SCAN+rVV10, 2 runs (12 to 24 atoms): 734 to 929 s each on 32 vCPUs (AMD EPYC, Intel Xeon).", "a crystal's single points in VASP, in r²SCAN+rVV10, r²SCAN, PBEsol and the LDA, with Bader's charges by critic2 (12 atoms): 322 s on 16 vCPUs (AMD EPYC).", "a crystal's one-shot HSE06 single point in VASP, after one in r²SCAN+rVV10 (12 atoms): 210 s on 8 vCPUs (AMD EPYC)."]}